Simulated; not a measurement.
{"formula": "Pd2AuF8", "space_group": "C2/m", "property": "Mössbauer parameters", "of": {"nucleus": "197Au"}, "method": {"name": "r²SCAN", "program": "dft", "known_error": "Those of linear gold(I) were 11 to 38% too small, and those of square-planar gold(III) up to 1.9 mm/s off, most of all where the measured one is near zero. These runs use the DFT code's usual PAW data, as the ground state did."}, "notes": ["The hyperfine field rests on the calculated magnetic order, leaves out its orbital and dipolar parts, which can be as large, and isn't given as a value. It has hardly been tested at this nucleus, and may be several times off.", "Spin–orbit coupling is left out, which can move the gradients at and beside Au. In our tests it moved some heavy elements' by next to nothing, and Bi's in Bi₂Se₃ by over half.", "The gradients are those of the magnetic state, whose order, uneven filling of the orbitals or slight distortion can give a site a gradient or an asymmetry that the structure's symmetry forbids.", "The line was fitted to shifts from −1.47 to +2.45 mm/s, so one outside that range may be further off.", "The remaining notes are on the crystal's structure and ground state.", "r²SCAN can choose the wrong magnetic order, or give one to a crystal that really has none."], "caution": "The crystal's structure or ground state is in some doubt; see the notes after the results.", "structure": {"cell": {"a": 10.446, "b": 6.773, "c": 4.449, "beta": 91.24}, "sites": [["Pd", "4i", 0.3914, 0, 0.7518], ["Au", "2a", 0, 0, 0], ["F", "4i", 0.2101, 0, 0.7598], ["F", "4i", 0.4136, 0, 0.2528], ["F", "8j", 0.1055, 0.2085, 0.252]], "relaxed_in": "r²SCAN", "starting_structure": "a calculated one from the Alexandria database"}, "values": {"sites": {"Au": {"isomer_shift_mm_per_s": null, "quadrupole_splitting_mm_per_s": -2.59, "Vzz_1e21_V_per_m2": -24.4, "asymmetry": 0.04, "Vzz_axis": "at 84° to its shortest bond (to F)", "contact_hyperfine_field_T": null}}}, "ground_state": {"method": "r²SCAN", "program": "dft", "energy_above_hull_meV_per_atom": 98, "magnetic_order": "antiferromagnetic"}, "notes_on_the_results": {"notes": ["The parameters are for atoms at rest. Velocities are for the γ ray of 77.3 keV. The splitting has the sign of eQVzz, for the ground level's tabulated quadrupole moment Q of +547 mb (Stone, IAEA, INDC(NDS)-0833, 2021).", "At Au the isomer shift comes out as −5.67 mm/s.", "At Au the calculation gives a contact hyperfine field of size 120.7 T.", "By Löwdin's projections in the DFT code, Au's d orbitals hold 9.12 electrons, and dxy + dx²−y² − (dxz + dyz)/2 − dz² is −0.54, with z along the axis of Vzz. These counts move charge from anions to cations, so they compare only between sites with like neighbours, and to about 0.03 electron. A positive imbalance makes Vzz more positive, but uneven p orbitals, which aren't counted, often outweigh it.", "The isomer shift is against a source in Pt, from the density at the nucleus by a straight line that is fitted to the measured shifts of 12 sites. It misses those by nearly a fifth of their range, so the shift isn't given as a value.", "The remaining notes are on the crystal's structure and ground state.", "In its magnetic order, a distortion strains the crystal by up to 0.4% and shifts atoms by up to 0.02 Å, which is averaged out in the structure that is given.", "Without a U, the gap in r²SCAN of a compound with moments on an open d shell can be several times too narrow."]}, "run_times": {"this_property": ["r²SCAN single point with electric field gradients (22 atoms, 120 k-points, spin-polarised): 22 s on 16 vCPUs (Intel Xeon).", "r²SCAN single point (22 atoms, 120 k-points, spin-polarised): 37 s on 16 vCPUs (AMD EPYC).", "Together these used 16 vCPU-minutes."]}}